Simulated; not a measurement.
{"formula": "MnSn2F6", "space_group": "P-3m1", "property": "refractive index and optical absorption", "method": {"name": "r²SCAN+U+rVV10 by independent particles, moved to HSE06's gap, without excitons, local fields, phonons or spin–orbit coupling", "program": "dft", "known_error": "We have no test on magnets, and in our tests on 54 other crystals with direct gaps over 1.2 eV, it missed the refractive index measured below the gap by 3% on average."}, "notes": ["In a magnet one shift for all transitions is crude, and those within an ion's own shell, which colour many such crystals, are missing. Local fields would lower the index and the absorption most for light polarised perpendicular to its layers. In our tests on four layered semiconductors, that index less the one within the layers was 0.2 to 0.6 too high, so a large birefringence may be half the real one, and a small one many times too small or of the wrong sign.", "The onsets share the error of HSE06's gap. We have no test on such magnets, and in our tests on 44 magnetic insulators of 3d metals HSE06 missed the measured gap by 0.7 eV on average.", "Coordinates of k are in the reciprocal axes of the conventional cell.", "The remaining notes are on the crystal's structure and ground state.", "In our tests on five chlorides and bromides, the gap in r²SCAN with a U was up to 1.5 eV too narrow. We have tested no fluoride, whose gap may be several eV too narrow.", "r²SCAN+U+rVV10 can choose the wrong magnetic order, or give one to a crystal that really has none."], "caution": "The crystal's structure or ground state is in some doubt; see the notes after the results.", "values": {"refractive_index_at_long_wavelengths": 1.79, "electronic_permittivity": 3.21, "refractive_index_at_589_nm": 1.84, "refractive_index_at_589_nm_by_polarisation": {"across c": 1.88, "along c": 1.75}, "birefringence_at_long_wavelengths": 0.109, "birefringence_at_589_nm": 0.13, "abbe_number": 24, "onset_of_direct_absorption_at_1_per_μm_eV": 4.16, "onset_above_band_gap_eV": 0.33, "onset_of_direct_absorption_at_10_per_μm_eV": 4.91, "direct_absorption_at_589_nm_per_μm": 0, "efficiency_of_an_ideal_solar_cell_0.5_μm_thick_by_direct_absorption_percent": 0.0}, "structure": {"cell": {"a": 5.978, "c": 4.382}, "sites": [["Mn", "1a", 0, 0, 0], ["Sn", "2d", "1/3", "2/3", 0.4422], ["F", "6i", 0.1757, 0.8243, 0.7478]], "relaxed_in": "r²SCAN+U+rVV10 (U = 1.7 eV on Mn)", "starting_structure": "a calculated one from the Alexandria database"}, "ground_state": {"method": "r²SCAN+U+rVV10", "program": "dft", "energy_above_hull_meV_per_atom": 75, "magnetic_order": "ferromagnetic", "kind_of_order_is_decided_in_this_method": false}, "notes_on_the_results": {"notes": ["Every transition is moved up by 0.86 eV, which makes the least direct gap 4.13 eV, as in HSE06. The band gap in HSE06 is 3.83 eV, and without phonons nothing is absorbed between the two.", "The transition across r²SCAN+U+rVV10's least direct gap, at a point near k = (0.36, 0.28, 0), is weak: its Kane energy 2|p|²/m is 0.33 eV, as a mean over polarisations (0.49 across c and 0.00 along c). The first transition at that point whose mean Kane energy is 1 eV or more lies 1.08 eV higher.", "Some polarisation reaches 1 per μm at 4.14 eV, and at 4.87 eV all of them do, a spread of 0.73 eV. By axis, it is first reached at 4.14 eV across c and 4.87 eV along c.", "Up to 11 eV, the mean ε₂, smoothed by 0.1 eV, has peaks of 5.7 at 6.0 eV and 3.4 at 8.2 eV.", "The remaining notes are on the crystal's structure and ground state.", "The magnetic order is undecided, since the lowest states are too close to rank with confidence.", "The gap depends on the order: in r²SCAN+U+rVV10 and on the same k-points, another state, with opposed spins and no net moment, has a gap that is 0.22 eV wider."]}, "run_times": {"this_property": ["HSE06 single point with band energies (9 atoms, 60 k-points, bands at 3 k-points, spin-polarised): 41 s on 16 vCPUs (Intel Xeon).", "r²SCAN+U+rVV10 single point with independent-particle optics (9 atoms, 480 k-points, 79 bands, k·p interpolation between the k-points, spin-polarised): 29 s on 16 vCPUs (Intel Xeon).", "r²SCAN+U+rVV10 single point with independent-particle optics (9 atoms, 480 k-points, 1 k-point for the optics, 21 empty bands, spin-polarised): 23 s on 16 vCPUs (Intel Xeon).", "Together these used 25 vCPU-minutes."]}}